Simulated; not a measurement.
{"formula": "FeAlIrO6", "space_group": "P-31c", "property": "Bader charges", "method": {"name": "r²SCAN+U (U = 2.5 eV on Fe), with Bader's analysis of the density", "program": "our DFT code", "known_error": "In our tests on over 100 crystals, our DFT code's and VASP's mean charges of an element differed by 0.01 e in the median, and by about 0.3 e at most, in perchlorates, where our DFT code's match a calculation with all the electrons."}, "notes": ["A Bader charge is not an oxidation state: in a salt it's usually smaller, and in an alloy it also counts how the atoms share the space.", "Our own script averages the atoms' charges, and gives any maximum of the density on a bond between two like atoms of a non-metal or metalloid to those atoms.", "Electrons between the atoms, as in an electride, count as an atom's unless the density has a maximum there.", "The values leave out spin–orbit coupling.", "The remaining notes are on the crystal's structure and ground state.", "A non-collinear magnetic order, of which none was calculated, may be lower.", "The ground state's two gaps alone don't show whether spin–orbit coupling has inverted the bands.", "The magnetic orders were compared without spin–orbit coupling, which is strong on Ir, and can change which is lowest.", "r²SCAN+U can choose the wrong magnetic order, or give one to a crystal that really has none."], "caution": "The crystal's structure or ground state is in some doubt; see the notes after the results.", "values": {"mean_charges_e": {"Fe": 2.0, "Al": 2.59, "Ir": 2.27, "O": -1.14}, "mean_basin_volumes_Å3": {"Fe": 7.8, "Al": 3.1, "Ir": 10.4, "O": 11.4}}, "structure": {"cell": {"a": 4.893, "c": 8.657}, "sites": [["Fe", "2b", 0, 0, 0], ["Al", "2c", "1/3", "2/3", 0.25], ["Ir", "2d", "2/3", "1/3", 0.25], ["O", "12i", 0.006, 0.3486, 0.131]], "relaxed_in": "r²SCAN+U (U = 2.5 eV on Fe)", "starting_structure": "a calculated one from the Alexandria database"}, "ground_state": {"method": "r²SCAN+U", "program": "our DFT code", "energy_above_hull_meV_per_atom": 78, "magnetic_order": "ferrimagnetic", "kind_of_order_is_decided_in_this_method": false}, "notes_on_the_results": {"notes": ["The remaining notes are on the crystal's structure and ground state.", "The magnetic order is undecided, since the lowest states are too close to rank with confidence.", "The gap depends on the order: in r²SCAN+U and on the same k-points, another state, with opposed spins and no net moment, has a gap of 0.40 eV.", "The crystal comes out as a metal with its U, which suits insulators: a U favours moments, and an order of charges or orbitals that would open a gap can be missed."]}, "run_times": {"this_property": ["Our DFT code, r²SCAN+U single point with Bader charges (18 atoms, 600 k-points, spin-polarised): 29 s on 16 vCPUs (AMD EPYC)."]}}